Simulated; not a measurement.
{"formula": "K2Cu(SO4)Cl2", "space_group": "Pnma", "property": "band gap", "method": {"name": "HSE06, without phonons or spin–orbit coupling", "program": "dft", "known_error": "In our tests on nine magnetic oxides of copper, HSE06's gap was always wider than the measured one, by 1.4 eV on average."}, "notes": ["The least direct gap is taken within one spin.", "HSE06's band edges were sought on its k-mesh, at points where the ground state's bands lie at or near their edges, and where its own levels pointed to a narrower gap. So a place that symmetry doesn't fix is usually taken from those bands, and is only rough.", "Excitations within a partly filled d shell can absorb light far below this gap.", "Coordinates of k are in the reciprocal axes of the conventional cell.", "The remaining notes are on the crystal's structure and ground state.", "r²SCAN can choose the wrong magnetic order, or give one to a crystal that really has none."], "caution": "The crystal's structure or ground state is in some doubt; see the notes after the results.", "values": {"band_gap_eV": 3.44, "gap_type": "between opposite spins", "valence_top_at": "Γ", "conduction_bottom_at": "zone-boundary point k = (0.5, 0, 0)", "least_direct_gap_eV": 3.67, "least_direct_gap_at": "near k = (0.5, 0.45, 0.21)", "sizes_of_the_largest_moments_within_atomic_spheres_μB": {"Cu": 0.7}}, "structure": {"cell": {"a": 7.739, "b": 6.073, "c": 16.37}, "sites": [["K", "4c", 0.1173, 0.25, 0.2138], ["K", "4c", 0.1187, 0.25, 0.5949], ["Cu", "4c", 0.1199, 0.25, 0.9607], ["S", "4c", 0.1294, 0.25, 0.8017], ["Cl", "4c", 0.3389, 0.25, 0.0509], ["Cl", "4c", 0.3982, 0.25, 0.4521], ["O", "4c", 0.2758, 0.25, 0.8626], ["O", "4c", 0.4734, 0.25, 0.6425], ["O", "8d", 0.1325, 0.0516, 0.7511]], "relaxed_in": "r²SCAN", "starting_structure": "a measured one from the Crystallography Open Database"}, "ground_state": {"method": "r²SCAN", "program": "dft", "energy_above_hull_meV_per_atom": 0, "band_gap_eV": 1.46, "magnetic_order": "ferromagnetic", "kind_of_order_is_decided_in_this_method": false}, "notes_on_the_results": {"notes": ["The valence top is in the majority spin, and the conduction bottom in the other.", "The remaining notes are on the crystal's structure and ground state.", "The magnetic order is undecided, since the lowest states are too close to rank with confidence.", "The gap depends on the order: in r²SCAN and on the same k-points, another state, with opposed spins and no net moment, has a gap that is 0.09 eV wider."]}, "run_times": {"this_property": ["HSE06 single point with band energies (40 atoms, 12 k-points, bands at 9 k-points, spin-polarised): 93 s on 32 vCPUs (AMD EPYC)."]}}